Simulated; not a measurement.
{"formula": "MgAgAu4Zn2", "space_group": "R-3m", "property": "Bader charges", "method": {"name": "r²SCAN, with Bader's analysis of the density", "program": "our DFT code", "known_error": "In our tests on over 100 crystals, our DFT code's and VASP's mean charges of an element differed by 0.01 e in the median, and by about 0.3 e at most, in perchlorates, where our DFT code's match a calculation with all the electrons."}, "notes": ["Sites are numbered by element in the order of the structure's list, and are given only where an element's atoms differ by 0.05 e or more.", "A Bader charge is not an oxidation state: in a salt it's usually smaller, and in an alloy it also counts how the atoms share the space.", "Our own script averages the atoms' charges, and gives any maximum of the density on a bond between two like atoms of a non-metal or metalloid to those atoms.", "Electrons between the atoms, as in an electride, count as an atom's unless the density has a maximum there.", "The values leave out spin–orbit coupling."], "structure": {"cell": {"a": 4.536, "c": 22.246}, "sites": [["Mg", "3a", 0, 0, 0], ["Ag", "3b", 0, 0, 0.5], ["Au", "6c", 0, 0, 0.1219], ["Au", "6c", 0, 0, 0.3726], ["Zn", "6c", 0, 0, 0.2489]], "relaxed_in": "r²SCAN", "starting_structure": "a calculated one from the Alexandria database"}, "values": {"mean_charges_e": {"Mg": 1.64, "Ag": 0.19, "Au": -0.75, "Zn": 0.58}, "charges_of_unlike_sites_e": {"Au1": -0.62, "Au2": -0.87}, "mean_basin_volumes_Å3": {"Mg": 5.3, "Ag": 15.4, "Au": 21.8, "Zn": 12.1}}, "ground_state": {"method": "r²SCAN", "program": "our DFT code", "energy_above_hull_meV_per_atom": 28, "magnetic_order": "none"}, "run_times": {"this_property": ["Our DFT code, r²SCAN single point with Bader charges (8 atoms, 864 k-points): 25 s on 4 vCPUs (AMD EPYC)."]}}